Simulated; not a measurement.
{"formula": "NaYNiH6", "space_group": "F-43m", "property": "electric field gradients and quadrupole couplings", "method": {"name": "r²SCAN", "program": "our DFT code", "known_error": "In our tests on 74 crystals, none a known magnet or with a U, 83 quadrupole couplings lay typically 10% from the measured ones, but small ones can be far off, and in four salts with nearly degenerate d orbitals Fe's Mössbauer splittings were mostly 1.6 to 3 times too large."}, "notes": ["The gradients are for atoms at rest. Vzz is the tensor's principal value of largest size. A coupling is the size of eQVzz/h, for the isotope's tabulated quadrupole moment Q (Stone, IAEA, INDC(NDS)-0833, 2021).", "The gradient at Ni is less sure than the known error says. In our repeats of gradients over 0.3 × 10²¹ V/m² that passed our other checks, our DFT code's and VASP's sizes differed by over a quarter at 17 of 48 sites of Ni and 12 of 44 of Ir, against 4% of all others.", "Our tests had no ²H."], "caution": "Some of these results are doubtful; see the notes after them.", "structure": {"cell": {"a": 6.82}, "sites": [["Na", "4a", 0, 0, 0], ["Y", "4b", 0.5, 0.5, 0.5], ["Ni", "4c", 0.25, 0.25, 0.25], ["H", "24g", 0.0112, 0.25, 0.25]], "relaxed_in": "r²SCAN", "starting_structure": "a calculated one, made by putting other elements into a structure from the Materials Project or the Crystallography Open Database and relaxing it with the learned potential PET-OMat"}, "values": {"sites": {"Na": {"Vzz_1e21_V_per_m2": 0.1, "asymmetry": 0.0, "isotope": "23Na", "quadrupole_coupling_size_MHz": 0.249, "highest_NQR_line_MHz": 0.125}, "Y": {"Vzz_1e21_V_per_m2": 0.59, "asymmetry": 0.0}, "Ni": {"Vzz_1e21_V_per_m2": 1.25, "asymmetry": 0.0, "isotope": "61Ni", "quadrupole_coupling_size_MHz": 4.9, "highest_NQR_line_MHz": 2.45}, "H": {"Vzz_1e21_V_per_m2": 0.43, "asymmetry": 0.73, "Vzz_axis": "along ⟨100⟩ (towards a neighbouring Ni)", "isotope": "2H", "quadrupole_coupling_size_MHz": 0.03, "highest_NQR_line_MHz": 0.028}}}, "ground_state": {"method": "r²SCAN", "program": "our DFT code", "energy_above_hull_meV_per_atom": 51, "magnetic_order": "antiferromagnetic"}, "notes_on_the_results": {"notes": ["At Na, Y and Ni, a coarser mesh of k-points may change the gradient by up to a quarter, or by 0.04 × 10²¹ V/m² where it is small.", "The gradients are those of the magnetic state, whose order, uneven filling of the orbitals or slight distortion can give a site a gradient or an asymmetry that the structure's symmetry forbids. Where it makes a site's atoms differ, the largest is given. Vzz runs from +0.40 to +0.43 at H. An NQR line leaves out the hyperfine field of that order, which would split it.", "The remaining notes are on the crystal's structure and ground state.", "Only some starts reach its moments, and DFT often gives such a metal moments that the real one lacks, so this one's may not be real.", "In its magnetic order, a distortion strains the crystal by up to 1.2% and shifts atoms by up to 0.01 Å, which is averaged out in the structure that is given."]}, "run_times": {"this_property": ["Our DFT code, r²SCAN single point with electric field gradients, 2 runs (18 atoms, spin-polarised): 23 s (500 k-points) and 41 s (1,210 k-points) on 16 vCPUs (Intel Xeon)."]}}